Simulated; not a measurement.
{"formula": "SrSb2F12", "space_group": "P-1", "property": "band gap under pressure", "method": {"name": "r²SCAN+rVV10, from cells of slightly less and more volume with the shape and atoms relaxed, at 0 K", "program": "dft", "known_error": "In our tests of r²SCAN on nine mostly stiff crystals without moments, the gap's dE/d ln V was on average 1.0 eV from the measured one and its dE/dP 7 meV per GPa, though a soft crystal's error per GPa can be many times that."}, "notes": ["Its molecules, chains or layers are only weakly bound to one another, so the modulus, and any slope per GPa, is rough.", "The slopes leave out spin–orbit coupling, which can change them.", "The remaining notes are on the crystal's structure and ground state.", "The gap of a halide in r²SCAN+rVV10 is typically 25 to 35% too narrow, by our tests."], "caution": "Some of these results are doubtful; see the notes after them.", "values": {"gap_slope_with_pressure_meV_per_GPa": -7.1, "gap_slope_with_log_volume_eV": 0.2, "least_direct_gap_slope_with_log_volume_eV": 0.33, "hydrostatic_bulk_modulus_GPa": 27.9}, "structure": {"cell": {"a": 4.785, "b": 4.815, "c": 8.762, "alpha": 100.92, "beta": 91.37, "gamma": 97.77}, "sites": [["Sr", "1a", 0, 0, 0], ["Sb", "2i", 0.4113, 0.3062, 0.7246], ["F", "2i", 0.1704, 0.9541, 0.717], ["F", "2i", 0.1295, 0.4531, 0.8615], ["F", "2i", 0.2404, 0.4049, 0.555], ["F", "2i", 0.3559, 0.3358, 0.2115], ["F", "2i", 0.3041, 0.8594, 0.3832], ["F", "2i", 0.4425, 0.7946, 0.0872]], "relaxed_in": "r²SCAN+rVV10", "starting_structure": "a guess, made by putting other elements into another crystal's structure, and relaxing or resizing it with learned potentials"}, "ground_state": {"method": "r²SCAN+rVV10", "program": "dft", "energy_above_hull_meV_per_atom": 0, "band_gap_eV": 5.73, "band_gap_with_spin_orbit_eV": 5.74, "magnetic_order": "none"}, "notes_on_the_results": {"notes": ["With 2% less and more volume (steps of 0.02 in ln V), and the shape and atoms relaxed, the pressure changes by +0.62 and −0.50 GPa, which is a bulk modulus of 27.9 GPa. Each 1% of volume changes a by 0.27%, b by 0.32% and c by 0.38%, and the angles too.", "The r²SCAN+rVV10 gap changes by −3 meV when squeezed and by +5 meV when stretched, so dE/d ln V is 0.20 eV and dE/dP is −7.1 meV per GPa.", "The least direct gap changes by −5 meV when squeezed and by +8 meV when stretched, so its dE/d ln V is 0.33 eV and its dE/dP is −11.8 meV per GPa.", "A slope of under 1 eV in the volume is within the method's error, so even its sign is unsure.", "The remaining notes are on the crystal's structure and ground state.", "The crystal's relaxation moved far from the starting structure."]}, "run_times": {"this_property": ["r²SCAN+rVV10 relaxation in a fixed cell, 11 runs (15 atoms, 216 k-points): from 16 s (1 step) to 40 s (5 steps) on 16 vCPUs (AMD EPYC), summing to 5.1 min.", "r²SCAN+rVV10 single point with band energies, 3 runs (15 atoms, 48 k-points): from 8 s (bands at 53 k-points) to 10 s (bands at 52 k-points) on 16 vCPUs (AMD EPYC), summing to 27 s.", "Together these used 89 vCPU-minutes."]}}